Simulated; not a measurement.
{"formula": "Sr5Ta5O17", "space_group": "Pnnm", "property": "surface energy and work function", "of": {"face": "(0 1 0)", "termination": "Sr, with O at 0.11 Å beneath it as cut"}, "method": {"name": "r²SCAN on a slab", "program": "dft", "known_error": "In our r²SCAN tests, work functions were 0.2 eV too low on average and up to 0.7 (37 faces of 16 crystals), and five elements' mean surface energies within 21% of measurement; compounds' are untested."}, "notes": ["The surface stress is rough: in our test on one face of a metal, it went from 0.8 to 1.9 N/m with the mesh and the thickness.", "The cut breaks 17.7 Sr–O (2.53 to 2.64 Å) bonds per nm², for the two new faces together.", "The slab is bare and stoichiometric. A learned potential (PET-OMat) chose its cut and starting positions, from which r²SCAN relaxed it. A reconstruction may have been missed, and no other thickness was tried.", "The values leave out spin–orbit coupling."], "caution": "The crystal's structure or ground state is in some doubt; see the notes after the results.", "values": {"surface_energy_J_per_m2": 0.57, "work_function_eV": 2.96, "tensile_surface_stress_averaged_over_directions_N_per_m": 0.1, "outer_atoms_move_out_from_slab_middle_A": {"Sr": -0.65}}, "structure": {"cell": {"a": 5.676, "b": 32.953, "c": 3.99}, "sites": [["Sr", "2a", 0, 0, 0], ["Sr", "4g", 0.0194, 0.2194, 0], ["Sr", "4g", 0.4913, 0.0901, 0], ["Ta", "2c", 0, 0.5, 0], ["Ta", "4g", 0.0073, 0.3245, 0], ["Ta", "4g", 0.5013, 0.5887, 0], ["O", "2d", 0, 0.5, 0.5], ["O", "4g", -0.003, 0.0835, 0], ["O", "4g", 0.2221, 0.716, 0], ["O", "4g", 0.2208, 0.3779, 0], ["O", "4g", 0.2363, 0.5451, 0], ["O", "4g", 0.2545, 0.6277, 0], ["O", "4g", 0.2576, 0.2883, 0], ["O", "4g", 0.2725, 0.4612, 0], ["O", "4g", 0.5001, 0.8321, 0]], "relaxed_in": "r²SCAN", "starting_structure": "a guess, made by putting other elements into another crystal's structure, and relaxing or resizing it with learned potentials", "slab": {"atoms": 54, "thickness_A": 33.0, "surface_cell": {"a": 3.99, "b": 5.68, "gamma": 90.0}}}, "ground_state": {"method": "r²SCAN", "program": "dft", "energy_above_hull_meV_per_atom": 8, "magnetic_order": "none"}, "notes_on_the_results": {"notes": ["The remaining notes are on the crystal's structure and ground state.", "The ground state's Fermi level lies about 0.4 eV above a gap of about 3.3 eV, with 2 electrons between them for every 54 atoms. A functional without exact exchange, or a high symmetry, can spread out a carrier that the real crystal traps."]}, "run_times": {"this_property": ["The learned potential PET-OMat, first guess at the structure, which DFT may not use (54 atoms): 16 s on 4 vCPUs (AMD EPYC).", "The learned potential PET-OMat, screening and relaxations of candidate slabs, 4 runs: from 3.1 min (at most 112 atoms, 1 face) to 12 min (at most 200 atoms, 5 faces) on 16 vCPUs (AMD EPYC), summing to 25 min.", "r²SCAN relaxation in a fixed cell, 4 runs (cell with vacuum): from 3.1 min (54 atoms, 70 k-points, 9 steps) to 24 min (108 atoms, 20 k-points, 8 steps) on 16 vCPUs (Intel Xeon), summing to 62 min.", "r²SCAN single point, 7 runs: from 72 s (54 atoms, 280 k-points) to 11 min (108 atoms, 28 k-points, cell with vacuum) on 16 vCPUs, summing to 36 min.", "Together these used 33 vCPU-hours.", "These runs were for 4 cuts of its faces together."]}}